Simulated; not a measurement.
{"formula": "Rb2CuAgH4", "space_group": "Fddd", "property": "Bader charges", "method": {"name": "r²SCAN, with Bader's analysis of the density", "program": "our DFT code", "known_error": "In our tests on over 100 crystals, our DFT code's and VASP's mean charges of an element differed by 0.01 e in the median, and by about 0.3 e at most, in perchlorates, where our DFT code's match a calculation with all the electrons."}, "notes": ["A Bader charge is not an oxidation state: in a salt it's usually smaller, and in an alloy it also counts how the atoms share the space.", "Our own script averages the atoms' charges, and gives any maximum of the density on a bond between two like atoms of a non-metal or metalloid to those atoms.", "The remaining notes are on the crystal's structure and ground state.", "The gap in r²SCAN is typically 20 to 30% too narrow, by our tests."], "structure": {"origin_choice": 2, "cell": {"a": 4.963, "b": 11.633, "c": 21.104}, "sites": [["Rb", "16g", 0.125, 0.125, 0.452], ["Cu", "8a", 0.125, 0.125, 0.125], ["Ag", "8b", 0.125, 0.125, 0.625], ["H", "32h", 0.0884, 0.2923, 0.3322]], "relaxed_in": "r²SCAN", "starting_structure": "a calculated one from the Alexandria database"}, "values": {"mean_charges_e": {"Rb": 0.79, "Cu": 0.21, "Ag": 0.01, "H": -0.45}, "mean_basin_volumes_Å3": {"Rb": 30.3, "Cu": 17.3, "Ag": 23.7, "H": 12.7}}, "ground_state": {"method": "r²SCAN", "program": "our DFT code", "energy_above_hull_meV_per_atom": 20, "magnetic_order": "none"}, "run_times": {"this_property": ["Our DFT code, r²SCAN single point with Bader charges (16 atoms, 160 k-points): 38 s on 4 vCPUs (Intel Xeon)."]}}